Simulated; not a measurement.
{"formula": "V2O5", "space_group": "Pnma", "property": "large polarons", "method": {"name": "r²SCAN+rVV10, by Fröhlich's model and Feynman's solution of it, from the band masses, the Born charges and the vibrations at Γ, with the response to a field in r²SCAN", "program": "dft", "known_error": "In our tests on six simple semiconductors and halides, the electrons' coupling lay within 20% of the value that follows from measurements in five (listed by Devreese, arXiv:cond-mat/0004497) and was half of it in CuCl (whose measured phonon we took from memory), and holes, edges of d or f bands and compounds of Pb, Bi or Po weren't tested."}, "notes": ["Masses are in electron masses, at the polar phonons' energy from each band edge, and α is the Fröhlich coupling. The model leaves out short-range forces, which can trap a carrier whatever its α.", "Here k is in the reciprocal vectors of the cell that is given.", "The remaining notes are on the crystal's structure and ground state.", "A crystal with this formula and space group has been made, but this one began from another, predicted structure, and needn't have the same arrangement of atoms.", "In our tests on thirteen oxides of pentavalent V, the gap in r²SCAN was from 13% narrower than the measured one to 30% wider, and more often wider."], "caution": "Some of these results are doubtful; see the notes after them.", "structure": {"cell": {"a": 9.038, "b": 5.846, "c": 7.62}, "sites": [["V", "4c", 0.079, 0.25, 0.1822], ["V", "4c", 0.3211, 0.25, 0.8452], ["O", "4c", 0.192, 0.25, 0.7076], ["O", "4c", 0.2435, 0.25, 1.0592], ["O", "4c", 0.4378, 0.25, 0.4423], ["O", "8d", 0.0757, 0.4958, 0.316]], "relaxed_in": "r²SCAN+rVV10", "starting_structure": "a calculated one from the Materials Project"}, "values": {"electron_frohlich_coupling": null, "electron_polaron_binding_meV": null, "electron_polaron_mass_m_e": null, "hole_frohlich_coupling": 2.33, "hole_polaron_binding_meV": 254, "hole_polaron_mass_m_e": 6.3, "mean_longitudinal_polar_phonon_meV": 106}, "ground_state": {"method": "r²SCAN+rVV10", "program": "dft", "energy_above_hull_meV_per_atom": 55, "magnetic_order": "none"}, "notes_on_the_results": {"notes": ["ε∞ is 3.96 and ε₀ is 7.33, and 1/ε∞ − 1/ε₀, as a mean over directions, is 0.112. The longitudinal polar modes that screen most lie between 95 and 136 meV.", "Electrons, at a point near k = (0, 0.39, 0): the conductivity mass is 5.5, and α uses ⟨√m⟩² = 6.3. Summed over the polar modes, α is 3.23, and with a mean phonon of 105 meV the length √(ħ/2mω) is 2.4 Å. The polaron is bound by 355 meV, and its mass is 13. With the band's anisotropy, the coupling adds to the polaron's mass, to first order, as α = 3.86 would in a round band. By direction and band, the masses run from about 2.9 to 14 or more, so one mass stands for them only roughly. The polaron's binding and mass are unsure, and α is rough, since the length is too short for a model that treats the crystal as a continuum. Many carriers would lie further from the edge than the band was followed, so the conductivity mass and the polaron's mass are rough. None of these numbers for the electrons counts as a value, since in r²SCAN+rVV10 another valley at the zone-boundary point k = (0, 0.5, 0.5), or a flat stretch of the band, lies within 0.05 eV of their edge, and the model leaves that out.", "Holes, at Γ: the conductivity mass is 3.9, and α uses ⟨√m⟩² = 3.2. Summed over the polar modes, α is 2.33, and with a mean phonon of 106 meV the length √(ħ/2mω) is 3.3 Å. The polaron is bound by 254 meV, and its mass is 6.3. So heavy a carrier, with so short a length, may really be a small polaron, which this model doesn't describe.", "Each band within 0.12 eV of an edge is calculated out to 0.4 Å⁻¹ from it, and interpolated smoothly between the calculated directions. The conductivity mass is from the carriers' mean squared speed in those bands, by Boltzmann's weights. Their kT is set to two fifths of the phonons' energy, so that a parabolic band's current would be carried at that energy.", "For the coupling and the range of masses, a band is taken as a parabola in each direction, which understates α and the polaron's mass where it flattens further out. Where it doesn't reach the phonons' energy, the parabola is fitted where it comes nearest to that, and is rough. In the coupling, a split-off band counts by its Boltzmann factor at 300 K, or is left out if it's over 0.04 eV away and flat in some direction. A polaron's mass is the conductivity mass times the factor that Feynman's whole solution gives for the ellipsoid that best fits its band.", "The remaining notes are on the crystal's structure and ground state.", "The crystal's relaxation moved far from the starting structure.", "The crystal lies 55 meV per atom above another structure of this formula, one from our own calculations in space group P4/n.", "Another structure of this formula, a measured one (COD 2020756) in space group Pmmn, lies 42 meV per atom below the crystal."]}, "run_times": {"this_property": ["r²SCAN+rVV10 finite-difference Γ-point phonons with their ground state (28 atoms, 24 k-points): 2.0 min on 16 vCPUs (AMD EPYC).", "r²SCAN DFPT permittivity and Born charges with their ground state (28 atoms, 24 k-points, further k-points of its own for the field's response): 23 s on 16 vCPUs (AMD EPYC).", "r²SCAN+rVV10 single point with band energies, 2 runs (28 atoms, 24 k-points): 12 s (bands at 56 k-points) and 15 s (bands at 99 k-points) on 16 vCPUs (AMD EPYC).", "r²SCAN+rVV10 single point with band energies, 3 runs (28 atoms, 24 k-points): from 13 s (bands at 1 k-point) to 14 s (bands at 4 k-points) on 4 vCPUs (AMD EPYC), summing to 40 s.", "Together these used 47 vCPU-minutes."]}}